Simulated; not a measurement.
{"formula": "Sr3Fe2WO9", "space_group": "C2/m", "property": "effective masses", "method": {"name": "r²SCAN+U without spin–orbit coupling or phonons, as the bare bands' conductivity masses, averaged over each edge's carriers at 300 K", "program": "The DFT code and BoltzTraP2 26.3.1", "known_error": "We have no test on magnets, whose masses depend strongly on the functional and the U."}, "notes": ["A carrier's mass is the harmonic mean over directions.", "The distance to the next band is the least at one k-point, among the states within 0.1 eV of the edge.", "Spin–orbit coupling on its heavy atoms can change the masses markedly.", "The moments are held in their order, which a real crystal may have lost at 300 K. Another order, even of nearly the same energy, can halve or double a heavy mass.", "Values are capped at 50 mₑ. A heavier mass is only rough, and the interpolation's noise can make it far too light.", "These masses can depend strongly on the U, and with the same U two codes differed by a quarter in one of our tests. Real carriers in such a crystal may hop as small polarons, which are left out.", "The remaining notes are on the crystal's structure and ground state.", "In our tests on oxides, the gap in r²SCAN with a U missed measured ones by 0.5 eV on average, and was about as often too wide as too narrow.", "r²SCAN+U can choose the wrong magnetic order, or give one to a crystal that really has none."], "structure": {"cell": {"a": 17.591, "b": 7.945, "c": 5.555, "beta": 108.25}, "sites": [["Sr", "4g", 0, 0.233, 0], ["Sr", "8j", 0.159, 0.2408, 0.657], ["Fe", "2c", 0, 0, 0.5], ["Fe", "2d", 0, 0.5, 0.5], ["Fe", "4i", 0.1641, 0, 0.164], ["W", "4i", 0.3326, 0, 0.8348], ["O", "4h", 0, 0.2555, 0.5], ["O", "4i", 0.0778, 0, 0.3056], ["O", "4i", 0.0936, 0, 0.8237], ["O", "4i", 0.2419, 0, 0.5362], ["O", "4i", 0.2661, 0, 0.0486], ["O", "4i", 0.4014, 0, 0.6253], ["O", "4i", 0.4257, 0, 0.1282], ["O", "8j", 0.1694, 0.2585, 0.169]], "relaxed_in": "r²SCAN+U (U = 2.5 eV on Fe and 3 eV on W)", "starting_structure": "a guess, made by putting other elements into another crystal's structure, and relaxing or resizing it with learned potentials"}, "values": {"electron_mass_mₑ": 2.1, "electron_masses_by_direction_mₑ": {"along c": 0.71, "normal to the bc plane": "over 50", "along b": "over 50"}, "electron_density_of_states_mass_mₑ": 4.6, "effective_density_of_conduction_states_at_300_K_per_cm3": 2.5e+20, "distance_to_the_next_conduction_band_of_its_spin_eV": 0.13, "hole_mass_mₑ": 1.5, "hole_masses_by_direction_mₑ": {"along b": 0.99, "at 3° from c": 1.2, "at 3° from the normal to the bc plane": 6.6}, "hole_density_of_states_mass_mₑ": 4.4, "effective_density_of_valence_states_at_300_K_per_cm3": 2.3e+20, "distance_to_the_next_valence_band_of_its_spin_eV": 0.0}, "ground_state": {"method": "r²SCAN+U", "program": "dft", "energy_above_hull_meV_per_atom": 0, "magnetic_order": "antiferromagnetic"}, "notes_on_the_results": {"notes": ["Electrons: 0.71 mₑ along c, 82 normal to the bc plane and over 4000 along b, with a harmonic mean of 2.11. Their density-of-states mass, with all bands and valleys, is 4.58 mₑ. At the edge's own wavevector, the next band of its spin lies 0.22 eV higher. Among the states within 0.1 eV of the edge, that vertical distance falls to about 0.13 eV.", "Two bands of one spin meet at the valence top.", "The magnetic cell is twice as large as the crystal's primitive cell. That folds the bands, so the next band can be the same one, brought from another wavevector."]}, "run_times": {"this_property": ["r²SCAN+U single point with band energies, 9 runs (60 atoms, 60 k-points, spin-polarised): from 87 s (bands at 26 k-points) to 5.3 min (bands at 160 k-points) on 16 vCPUs (AMD EPYC), summing to 40 min.", "BoltzTraP2, band interpolation and Boltzmann transport (60 atoms, 22 bands, 558 irreducible k-points): 17 s on 4 vCPUs (Intel Xeon).", "Together these used 11 vCPU-hours."]}}